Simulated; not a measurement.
{"formula": "Ni2SbTe2", "space_group": "P6_3/mmc", "property": "vacancy", "of": {"defect": "Sb vacancy", "charge": 0}, "method": {"name": "r²SCAN+rVV10 supercell, relaxed in a fixed cell", "program": "dft", "known_error": "In 25 pure metals the vacancy's energy was 0.3 eV from the measured one on average and up to 1.1 eV off; no alloy or metallic compound was checked, and of magnetic compounds only two oxides, whose O vacancies were 0.3 and 0.9 eV too high."}, "notes": ["It is in a supercell of 70 atoms that repeats every 10.3 Å.", "In the compound the chemical potential of Sb is at most its element's, and wherever it is lower, the vacancy costs less by as much.", "The values leave out spin–orbit coupling."], "values": {"formation_energy_with_its_atom_put_in_its_element_eV": 2.45, "the_same_with_no_atom_moved_eV": 2.73, "element_as": "rhombohedral Sb (space group R-3m)", "change_of_net_moment_muB": 0.0}, "structure": {"cell": {"a": 3.889, "c": 15.902}, "sites": [["Ni", "4e", 0, 0, 0.1675], ["Sb", "2c", "1/3", "2/3", 0.25], ["Te", "4f", "1/3", "2/3", 0.5914]], "relaxed_in": "r²SCAN+rVV10", "starting_structure": "a measured one from the Crystallography Open Database"}, "ground_state": {"method": "r²SCAN+rVV10", "program": "dft", "energy_above_hull_meV_per_atom": 0, "magnetic_order": "none"}, "notes_on_the_results": {"notes": ["Relaxing moves the nearest atoms: 6 Ni by 0.07 Å outwards on average.", "A learned potential (PET-OMat) gave DFT its first guess, and found no other low minimum by pushing the atoms around this vacancy."]}, "run_times": {"this_property": ["The learned potential PET-OMat, relaxations of a supercell with a vacancy (69 atoms, 1 defect position): 38 s on 16 vCPUs (AMD EPYC).", "r²SCAN+rVV10 relaxation in a fixed cell, 2 runs (12 k-points, 4 steps): 75 s (69 atoms) and 1.9 min (70 atoms) on 16 vCPUs (AMD EPYC).", "r²SCAN+rVV10 single point, 6 runs: from 70 s (10 atoms, 756 k-points) to 8.2 min (69 atoms, 108 k-points) on 16 vCPUs (AMD EPYC), summing to 25 min.", "r²SCAN+rVV10 single point (10 atoms, 84 k-points): 28 s on 4 vCPUs (AMD EPYC).", "Together these used 7.7 vCPU-hours.", "Its runs, timed or not, include those on the perfect crystal, but not any shared ones behind its element's energy."]}}